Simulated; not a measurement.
{"formula": "Nb3Si", "space_group": "Pm-3n", "property": "Bader charges", "method": {"name": "r²SCAN, with Bader's analysis of the density", "program": "our DFT code", "known_error": "In our tests on over 100 crystals, our DFT code's and VASP's mean charges of an element differed by 0.01 e in the median, and by about 0.3 e at most, in perchlorates, where our DFT code's match a calculation with all the electrons."}, "notes": ["A Bader charge is not an oxidation state: in a salt it's usually smaller, and in an alloy it also counts how the atoms share the space.", "Our own script averages the atoms' charges, and gives any maximum of the density on a bond between two like atoms of a non-metal or metalloid to those atoms.", "Electrons between the atoms, as in an electride, count as an atom's unless the density has a maximum there.", "The remaining notes are on the crystal's structure and ground state.", "A real form can lie above another if it is made at high pressure or temperature. DFT can also misrank two forms, as r²SCAN puts rutile above anatase, and hcp Co above bcc."], "caution": "The crystal's structure or ground state is in some doubt; see the notes after the results.", "values": {"mean_charges_e": {"Nb": 0.42, "Si": -1.25}, "mean_basin_volumes_Å3": {"Nb": 15.9, "Si": 18.6}}, "structure": {"cell": {"a": 5.098}, "sites": [["Nb", "6c", 0.25, 0, 0.5], ["Si", "2a", 0, 0, 0]], "relaxed_in": "r²SCAN", "starting_structure": "a calculated one from the Materials Project"}, "ground_state": {"method": "r²SCAN", "program": "our DFT code", "energy_above_hull_meV_per_atom": 85, "magnetic_order": "none"}, "notes_on_the_results": {"notes": ["The remaining notes are on the crystal's structure and ground state.", "Another structure of this formula, a measured one (COD 2106741) in space group P4_2/n, lies 74 meV per atom below the crystal."]}, "run_times": {"this_property": ["Our DFT code, r²SCAN single point with Bader charges (8 atoms, 686 k-points): 11 s on 4 vCPUs (Intel Xeon)."]}}